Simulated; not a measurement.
{"formula": "Fr2NaInBi2", "space_group": "Ibam", "property": "Bader charges", "method": {"name": "r²SCAN+rVV10, with Bader's analysis of the density", "program": "our DFT code", "known_error": "In our tests on over 100 crystals, our DFT code's and VASP's mean charges of an element differed by 0.01 e in the median, and by about 0.3 e at most, in perchlorates, where our DFT code's match a calculation with all the electrons."}, "notes": ["A Bader charge is not an oxidation state: in a salt it's usually smaller, and in an alloy it also counts how the atoms share the space.", "Our own script averages the atoms' charges, and gives any maximum of the density on a bond between two like atoms of a non-metal or metalloid to those atoms.", "The values leave out spin–orbit coupling.", "The remaining notes are on the crystal's structure and ground state.", "Nearly all the compounds of Fr from which the hull is built are copies of like elements' compounds, so a missing competing phase is likelier than usual.", "Without spin–orbit coupling, the gap in r²SCAN+rVV10 of a compound of Pb, Bi or Po can be far wider than the real one, as it is in PbTe and Bi₂Te₃.", "With spin–orbit coupling a gap in r²SCAN+rVV10 is usually too narrow, so it needn't be nearer the real one than the gap without."], "values": {"mean_charges_e": {"Fr": 0.66, "Na": 0.79, "In": 0.31, "Bi": -1.21}, "mean_basin_volumes_Å3": {"Fr": 48.9, "Na": 11.2, "In": 27.5, "Bi": 56.2}}, "structure": {"cell": {"a": 7.53, "b": 17.727, "c": 7.481}, "sites": [["Fr", "8j", 0.2342, 0.1721, 0], ["Na", "4a", 0, 0, 0.25], ["In", "4b", 0.5, 0, 0.25], ["Bi", "8j", 0.22, 0.4063, 0]], "relaxed_in": "r²SCAN+rVV10", "starting_structure": "a guess, made by putting other elements into another crystal's structure, with its cell estimated from like compounds, by learned potentials and a fit to DFT's volumes"}, "ground_state": {"method": "r²SCAN+rVV10", "program": "our DFT code", "energy_above_hull_meV_per_atom": 0, "magnetic_order": "none"}, "run_times": {"this_property": ["Our DFT code, r²SCAN+rVV10 single point with Bader charges (12 atoms, 75 k-points): 83 s on 4 vCPUs (Intel Xeon)."]}}